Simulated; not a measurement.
{"formula": "CrNi4", "space_group": "Immm", "property": "relaxed structure and formation energy", "method": {"name": "r²SCAN", "program": "dft", "known_error": "On magnetic metals in our tests, it missed measured formation enthalpies by 0.08 eV per atom and volumes by 2% on average. Its competing phases and elements may have used any of our builds. Put on one zero, their energies agreed within 0.13 meV per atom in nine of ten, but about one magnetic run in fifty ended in another state."}, "notes": ["A learned potential took the relaxation's first steps, and DFT finished it. No distortion of lower symmetry was looked for, except any that an order of spins or orbitals brings, so the crystal may be unstable against one.", "The hull is built from a list of measured and predicted phases of these elements, in the same method. Most of those were relaxed by a learned potential and then loosely by DFT, which in a few left the potential's cell as it was.", "In our tests the cohesive energies of 22 transition metals missed by 0.4 eV per atom on average, and a compound carries its elements' errors in proportion.", "The states at the Fermi level are averaged over about 0.1 eV.", "A label such as Ni1 counts that element's sites, in the structure's order.", "The formation energy is relative to antiferromagnetic bcc Cr and ferromagnetic fcc Ni.", "r²SCAN puts the magnetic metals Cr, Fe and Co too low in energy beside many of their compounds, so one that has been made can seem unstable, most of all where that element is among its competing phases. In our tests, the formation energies of CoSb, Co₂P, Zr₂Co, HfCo₂, FeGe, FeSi and Cr₃Si lay about 0.1 to 0.2 eV per atom above measured ones, but those of Pt's alloys with Cr or Fe (CrPt₃, FePt, FePt₃ and Fe₃Pt) lay about as far below.", "r²SCAN can give a metal moments that are too large, or that the real one lacks, and can choose the wrong order."], "caution": "Some of these results are doubtful; see the notes after them.", "values": {"formation_energy_eV_per_atom": 0.036, "energy_above_hull_meV_per_atom": 36, "cohesive_energy_eV_per_atom": 4.38, "band_gap_eV": 0.0, "states_at_fermi_level_per_eV_per_atom": 1.21, "unenhanced_sommerfeld_coefficient_mJ_per_K2_per_mol_of_atoms": 2.85, "density_g_per_cm3": 8.69, "volume_Å3_per_atom": 10.96, "magnetic_order": "ferrimagnetic", "kind_of_order_is_decided_in_this_method": true, "net_moment_μB_per_formula_unit": 2.2, "dimensions_of_bonding": 3, "is_polar": false, "nearest_neighbours_Å": {"Ni–Ni": 2.43, "Cr–Cr": 2.48}, "neighbours": {"Cr": "2 Cr at 2.48 Å and 10 Ni at 2.51 Å [cuboctahedron]", "Ni1": "11 Ni at 2.43 to 2.49 Å and 1 Cr at 2.51 Å [cuboctahedron]", "Ni2": "8 Ni at 2.43 to 2.56 Å and 4 Cr at 2.51 Å [cuboctahedron]"}, "lowest_mixture_of_other_formulas": [{"formula": "Ni", "share_of_atoms": 0.8}, {"formula": "Cr", "share_of_atoms": 0.2}], "energy_above_that_mixture_meV_per_atom": 36}, "structure": {"cell": {"a": 2.48, "b": 3.55, "c": 12.451}, "sites": [["Cr", "2a", 0, 0, 0], ["Ni", "4i", 0, 0, 0.2019], ["Ni", "4i", 0, 0, 0.3973]], "relaxed_in": "r²SCAN", "before_relaxation": {"source": "a calculated one from the Alexandria database", "space_group": "Immm", "cell": {"a": 2.47, "b": 3.566, "c": 12.374}, "sites": [["Cr", "2a", 0, 0, 0], ["Ni", "4i", 0, 0, 0.1988], ["Ni", "4i", 0, 0, 0.4012]]}}, "notes_on_the_results": {"notes": ["Another structure of this formula, one built by analogy with a form of WNi₄, in space group I4/m, lies 9 meV per atom above the crystal.", "In its magnetic order, a distortion shifts atoms by up to 0.01 Å, which is averaged out in the structure that is given."]}, "run_times": {"relaxation_and_ground_state": ["The learned potential PET-OMat, first guess at the structure, which DFT may not use (5 atoms): 10 s on 4 vCPUs (AMD EPYC).", "r²SCAN single point, 7 runs: from 12 s (5 atoms, 160 k-points, spin-polarised) to 50 s (5 atoms, 1,620 k-points, spin-polarised) on 4 vCPUs (Intel Xeon), summing to 3.0 min.", "r²SCAN single point, 5 runs (spin-polarised): from 12 s (10 atoms, 480 k-points, light settings) to 99 s (20 atoms, 240 k-points, light settings) on 16 vCPUs (Intel Xeon), summing to 3.3 min.", "r²SCAN relaxation, 5 runs (spin-polarised): from 17 s (5 atoms, 1,620 k-points, 4 steps) to 2.5 min (20 atoms, 180 k-points, 6 steps) on 16 vCPUs (Intel Xeon), summing to 4.2 min.", "r²SCAN single point, 2 runs (spin-polarised, light settings): 20 s (10 atoms, 480 k-points) and 2.2 min (20 atoms, 240 k-points) on 16 vCPUs (Intel Xeon).", "r²SCAN single point (20 atoms, 240 k-points, spin-polarised, light settings): 15 min on 32 vCPUs (Intel Xeon).", "r²SCAN single point, 3 runs (10 atoms, spin-polarised): from 31 s (480 k-points, light settings) to 3.2 min (864 k-points) on 4 vCPUs (Intel Xeon), summing to 7.0 min.", "r²SCAN relaxation, 2 runs (10 atoms, spin-polarised): 1.8 min (360 k-points, 9 steps) and 2.2 min (405 k-points, 6 steps) on 4 vCPUs (Intel Xeon).", "r²SCAN single point with band energies, 2 runs (10 atoms, 864 k-points, spin-polarised): 91 s (bands at 289 k-points) and 6.0 min (bands at 288 k-points) on 4 vCPUs (Intel Xeon).", "Together these used 12 vCPU-hours."]}}